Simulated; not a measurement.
{"formula": "FeTe", "space_group": "Cmme", "property": "band gap", "method": {"name": "HSE06, without phonons or spin–orbit coupling, but for the values that name the coupling", "program": "dft", "known_error": "In our tests on 44 magnetic insulators of 3d metals, HSE06 missed the measured gap, mostly an edge of absorption, by 0.7 eV on average, and was usually too wide."}, "notes": ["Whether the gap is direct is judged in the zone of the magnetic cell, which is twice as large as the crystal's primitive cell and folds its bands.", "HSE06 can open a false gap in a magnetic chalcogenide, pnictide or intermetallic compound of V, Cr, Fe, Co or Ni that is really a metal, or make a real gap far too wide: in one of our tests three times the measured one.", "That is with the moments along c, and is only an estimate, since a magnet's band edges may be other states in the two methods.", "The remaining notes are on the crystal's structure and ground state.", "In square sheets of Fe in tetrahedra, r²SCAN gives moments that are too large, and often a gap. Real crystals with such sheets are mostly metals, with smaller moments or, as in FeSe and LiFeAs, no magnetic order.", "r²SCAN+rVV10 can choose the wrong magnetic order, or give one to a crystal that really has none."], "caution": "The crystal's structure or ground state is in some doubt; see the notes after the results.", "values": {"band_gap_eV": 1.11, "gap_type": "indirect, but nearly direct", "least_direct_gap_eV": 1.12, "band_gap_with_spin_orbit_eV": 1.11}, "structure": {"cell": {"a": 5.499, "b": 5.883, "c": 6.217}, "sites": [["Fe", "4a", 0.25, 0, 0], ["Te", "4g", 0, 0.25, 0.2675]], "relaxed_in": "r²SCAN+rVV10", "starting_structure": "a calculated one from the Open Quantum Materials Database"}, "ground_state": {"method": "r²SCAN+rVV10", "program": "dft", "energy_above_hull_meV_per_atom": 0, "band_gap_eV": 0.46, "band_gap_with_spin_orbit_eV": 0.47, "magnetic_order": "antiferromagnetic"}, "notes_on_the_results": {"notes": ["Spin–orbit coupling doesn't change the gap in r²SCAN+rVV10 on this structure, and so is taken not to change HSE06's.", "The remaining notes are on the crystal's structure and ground state.", "The crystal's relaxation began in space group Pmmn with 4 atoms in the primitive cell, and didn't keep that symmetry.", "Only estimates put some other structures of this formula higher, so one may still be lower. They rest partly on a stored DFT result in the DFT code's r²SCAN, shifted by a fit to the scale of the DFT code's r²SCAN+rVV10, and partly on a structure that a learned potential relaxed, and DFT didn't."]}, "run_times": {"this_property": ["HSE06 single point with band energies (8 atoms, 32 k-points, bands at 6 k-points, spin-polarised): 49 s on 16 vCPUs (Intel Xeon)."]}}